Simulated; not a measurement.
{"formula": "SrCaZnP2", "space_group": "Cmc2_1", "property": "Pockels effect", "method": {"name": "r²SCAN perturbation theory for χ⁽²⁾, the Raman tensors, the Born charges and the vibrations at Γ, in a clamped cell at 0 K and at low optical frequency", "program": "The DFT code, with our own scripts for combining those by Veithen, Gonze and Ghosez's formula", "known_error": "In our tests on three crystals whose gaps in r²SCAN are under 1.5 eV, CdSe's r was 0.9 times the measured one, GaAs's 1.4 times, and CuCl's had the wrong sign."}, "notes": ["r is in Voigt's notation, with x, y and z along a, b and c. Symmetry gives the entries that aren't listed, and all change sign in the inverted crystal.", "Each largest value is over all polarisations of the light and directions of the field. The field's sense, which isn't given, is the one that makes r positive, and its parts' signs follow that.", "A field E changes the refractive index n by −n³rE/2.", "The remaining notes are on the crystal's structure and ground state.", "The gap in r²SCAN is typically 20 to 30% too narrow, by our tests."], "structure": {"cell": {"a": 4.147, "b": 16.181, "c": 6.949}, "sites": [["Sr", "4a", 0, 0.203, 0], ["Ca", "4a", 0, 0.028, 0.3146], ["Zn", "4a", 0, 0.4083, 0.1597], ["P", "4a", 0, 0.1625, 0.5717], ["P", "4a", 0, 0.4419, 0.5216]], "relaxed_in": "r²SCAN", "starting_structure": "a calculated one from the Open Quantum Materials Database"}, "values": {"largest_r_pm_per_V": 0.85, "largest_n3r_pm_per_V": 20.4, "largest_n3r_over_the_permittivity_along_the_field_pm_per_V": 1.24, "of_the_largest_r": {"light_polarised": "along c", "field": "along c", "electrons_part_pm_per_V": -0.34, "ions_part_pm_per_V": 1.19, "clamped_permittivity_along_the_field": 16.4, "vibrations_that_give_most": [{"frequency_cm-1": 221, "part_pm_per_V": 1.31, "kinetic_energy": "72% on P and 19% on Ca"}, {"frequency_cm-1": 251, "part_pm_per_V": 0.71, "kinetic_energy": "75% on P and 24% on Ca"}, {"frequency_cm-1": 124, "part_pm_per_V": -0.65, "kinetic_energy": "42% on Sr, 25% on Ca, 21% on Zn and 12% on P"}]}, "r_pm_per_V": {"r33": 0.85, "r23": -0.76, "r13": -0.25, "r42": -0.25, "r51": 0.19}, "electrons_parts_pm_per_V": {"r33": -0.34, "r23": -0.23, "r13": 0.16, "r42": -0.22, "r51": 0.16}, "ions_parts_pm_per_V": {"r33": 1.19, "r23": -0.53, "r13": -0.42, "r42": -0.03, "r51": 0.03}, "refractive_indices_for_light_polarised": {"along a": 2.91, "along b": 2.834, "along c": 2.888}}, "ground_state": {"method": "r²SCAN", "program": "dft", "energy_above_hull_meV_per_atom": 0, "magnetic_order": "none"}, "notes_on_the_results": {"notes": ["The electrons' response keeps r²SCAN's own gap, which is about 1.2 eV on its k-mesh, though a mesh can miss the band edges. The cell is clamped, as above its acoustic resonances, so the part that a piezoelectric strain adds is left out.", "The product n³r is largest for about the same light and field as r.", "The ratio of n³r to the clamped permittivity along the field is largest for about the same light and field as r."]}, "run_times": {"this_property": ["r²SCAN DFPT Raman tensors and χ⁽²⁾ with their ground state (10 atoms, 48 k-points, 384-point k-mesh for the density and further k-points of its own for the field's response): 10 min on 16 vCPUs (Intel Xeon).", "r²SCAN DFPT Γ-point phonons, permittivity and Born charges with their ground state (10 atoms, 135 k-points, 288-point k-mesh for the density and further k-points of its own for the field's response): 73 s on 16 vCPUs (AMD EPYC).", "Together these used 3.1 vCPU-hours."]}}